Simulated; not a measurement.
{"formula": "SrNb2V2O11", "space_group": "Cm", "property": "core-level binding energy in X-ray photoemission", "of": {"line": "Sr 3d5/2"}, "method": {"name": "HSE06 without the valence electrons' spin–orbit coupling, with a core electron taken out of one atom in a supercell of 48 atoms, and the valence electrons relaxed (ΔSCF)", "program": "dft", "known_error": "In our tests without moments, this calculation in HSE06 put 15 measured lines of elements past Ti too low by 0.4 to 2.8 eV, so only differences between one element's crystals should be set against measurements."}, "notes": ["The hole leaves the supercell charged. The DFT code adds 0.51 eV for its periodic images, with the electrons' permittivity of 4.1 to 4.8 that it gives in r²SCAN.", "Counted from the valence band's top, an energy tells as much of that top as of the atom's charge, and a spectrum that is counted from the Fermi level would lie higher.", "The energies are the calculation's own, with no measured line to set their scale. In the supercell, the DFT code's search for a lower state of the electrons was off. Satellites, vibrations and surfaces are left out.", "The remaining notes are on the crystal's structure and ground state.", "In our tests on thirteen oxides of pentavalent V, the gap in r²SCAN was from 13% narrower than the measured one to 30% wider, and more often wider."], "structure": {"cell": {"a": 9.526, "b": 5.552, "c": 9.504, "beta": 109.22}, "sites": [["Sr", "2a", 0, 0, 0], ["Nb", "2a", 0.0863, 0, 0.3896], ["Nb", "2a", 0.8271, 0, 0.6116], ["V", "2a", 0.3659, 0, 0.185], ["V", "2a", 0.5735, 0, 0.8157], ["O", "2a", 0.2326, 0, 0.2714], ["O", "2a", 0.2718, 0, 1.0063], ["O", "2a", 0.5986, 0, -0.0057], ["O", "2a", 0.7466, 0, 0.7896], ["O", "2a", 0.9269, 0, 0.4687], ["O", "4b", 0.192, 0.2505, 0.5164], ["O", "4b", 0.4745, 0.2593, 0.2262], ["O", "4b", 0.4743, 0.2592, 0.7445]], "relaxed_in": "r²SCAN", "starting_structure": "a calculated one from the Open Quantum Materials Database"}, "values": {"binding_energy_from_the_valence_band_top_eV": 129.62, "counted_from": "the valence band's top"}, "ground_state": {"method": "r²SCAN", "program": "dft", "energy_above_hull_meV_per_atom": 0, "magnetic_order": "none"}, "notes_on_the_results": {"notes": ["The same calculation in plain r²SCAN gives 131.66 eV. Part of that difference is the core's own, and alike in all of the element's crystals."]}, "run_times": {"this_property": ["HSE06 single point (16 atoms, 18 k-points): 16 s on 16 vCPUs (Intel Xeon).", "r²SCAN DFPT permittivity and Born charges with their ground state (16 atoms, 81 k-points, further k-points of its own for the field's response): 20 s on 16 vCPUs (AMD EPYC).", "pydefect, image-charge correction: 1 s on 4 vCPUs (Intel Xeon).", "HSE06 ΔSCF core-level binding energy from a ground state and a spin-polarised core-hole run (48 atoms, 6 k-points): 11 min on 16 vCPUs (Intel Xeon).", "r²SCAN single point (16 atoms, 18 k-points): 9 s on 4 vCPUs (AMD EPYC).", "r²SCAN ΔSCF core-level binding energy from a ground state and a spin-polarised core-hole run (48 atoms, 6 k-points): 52 s on 16 vCPUs (AMD EPYC).", "Together these used 3.2 vCPU-hours."]}}